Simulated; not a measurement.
{"formula": "AgZnCl3", "space_group": "C2/c", "property": "band gap", "method": {"name": "HSE06, without phonons or spin–orbit coupling, but for the values that name the coupling", "program": "dft", "known_error": "In our tests on 80 compounds of Cu or Ag, HSE06 missed the measured gap by 0.35 eV on average, and was usually too narrow."}, "notes": ["HSE06's band edges were sought on its k-mesh, at points where the ground state's bands lie at or near their edges, and where its own levels pointed to a narrower gap. So a place that symmetry doesn't fix is usually taken from those bands, and is only rough.", "Coordinates of k are in the reciprocal axes of the conventional cell."], "values": {"band_gap_eV": 3.76, "gap_type": "indirect", "valence_top_at": "near k = (0.29, 0, −0.39)", "conduction_bottom_at": "Γ", "least_direct_gap_eV": 3.81, "least_direct_gap_at": "Γ", "band_gap_with_spin_orbit_eV": 3.74}, "structure": {"cell": {"a": 12.62, "b": 11.525, "c": 6.574, "beta": 102.34}, "sites": [["Ag", "4e", 0, 0.0992, 0.25], ["Ag", "4e", 0, 0.7274, 0.25], ["Zn", "8f", 0.1981, 0.4128, 0.2817], ["Cl", "8f", 0.1204, 0.0837, 0.64], ["Cl", "8f", 0.1308, 0.2518, 0.1144], ["Cl", "8f", 0.1321, 0.4271, 0.5837]], "relaxed_in": "r²SCAN+rVV10", "starting_structure": "a calculated one from the Alexandria database"}, "ground_state": {"method": "r²SCAN+rVV10", "program": "dft", "energy_above_hull_meV_per_atom": 15, "band_gap_eV": 2.68, "magnetic_order": "none"}, "notes_on_the_results": {"notes": ["The gap with spin–orbit coupling is HSE06's, less the 0.02 eV that the coupling takes from the gap in r²SCAN on this structure."]}, "run_times": {"this_property": ["HSE06 single point with band energies (20 atoms, 24 k-points, bands at 4 k-points): 28 s on 16 vCPUs (AMD EPYC).", "r²SCAN single point, 2 runs (20 atoms): 10 s (24 k-points) and 28 s (90 k-points) on 4 vCPUs.", "r²SCAN single point with band energies, 2 runs (20 atoms, 24 k-points): 35 s (bands at 39 k-points) and 38 s (bands at 68 k-points) on 4 vCPUs.", "r²SCAN+SOC single point with band energies (20 atoms, 24 k-points, with a search for the band edges over many further k-points): 14 s on 16 vCPUs (AMD EPYC).", "Together these used 19 vCPU-minutes.", "Of these, the runs added for a study of the band edges with spin–orbit coupling (methods run: r²SCAN, r²SCAN+SOC) used 11 vCPU-minutes.", "A calculation may also rest on runs that weren't added for it."]}}